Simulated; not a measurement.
{"material": "amorphous Si₉₃Ca₇ oxide", "family": "silicate glasses and oxynitrides", "design": {"base": "Si", "second": "Ca", "second_percent": 7, "third": null, "third_percent": 0, "fourth": null, "fourth_percent": 0, "nitrogen": 0}, "nominal_atomic_percent": {"Ca": 2.39, "O": 65.87, "Si": 31.74}, "method": "One cell of this glass, which learned potentials quenched from the melt and DFT then relaxed. One cell's values scatter about the glass's. Springs kept the hot anions from pairing. So fast a quench leaves more disorder than a real glass has, and the composition may really crystallise or unmix. VASP then calculated the cells in r²SCAN+rVV10 at one k-point, without spin. A cell counts as relaxed if no force is over 0.15 eV/Å. A learned potential proposes how the ions follow a strain or a field, and directions in which it slides are pinned. That can leave one cell's modulus a fifth too high. The moduli are Voigt's averages, an upper bound. Neighbours are counted within 1.32 times the cation's usual distance to its three nearest anions, and their means are over the cations. The mean bond length averages each kind of bond's median. The formation energy is from the elements' crystals and molecules, whose runs had their own cutoff and k-meshes, with no correction. The electrons' responses are plain r²SCAN's. The spectrum is of independent electrons on a finer mesh, with the empty bands raised by HSE06's shift. Tauc's line is fitted where α is 30,000 to 200,000 per cm, and no gap is given where it ends well below the cells' lowest transitions. The index is at 633 nm, from ε∞ in a finite field, with that spectrum's dispersion.", "check_against_measurements": {"summary": "Against measurements on dense films and bulk glasses of oxides and oxynitrides, this method's mean error, and its root-mean-square error in a change, were: density 1% low and 5% (45 cases); Young's modulus 18% low and 21% (29 cases); index 1% high and 3% (34 cases); dielectric constant κ 3% low and 37% (76 cases); Tauc gap 13% low and 23% (31 cases, and 1 with no value). Over amorphous materials of all sorts, they were 1% high and 2% for 50 bond lengths, and 1% high and 13% for 53 coordination numbers. No formation energy or thermal conductivity was compared.", "properties": {"density": {"bar": "met", "least_change_taken_as_resolved": "12%"}, "Young's modulus": {"bar": "missed, with an error in a change of 21% (23% among films), against a bar of 11% and 64% for predicting no change", "least_change_taken_as_resolved": "26%"}, "refractive index": {"bar": "missed, with an error in a change of 4.1% among films, against a bar of 3.5% and 19% for predicting no change", "least_change_taken_as_resolved": "7%"}, "dielectric constant κ": {"bar": "missed, with an error in a change of 37% (45% among films), against a bar of 15% and 90% for predicting no change", "least_change_taken_as_resolved": "57%"}, "Tauc gap": {"bar": "missed, with an error in a change of 23%, against a bar of 9% and 39% for predicting no change", "least_change_taken_as_resolved": "26%"}, "mean bond length": {"bar": "missed, with an error in a change of 2.7% among films, against a bar of 2% and 22% for predicting no change", "least_change_taken_as_resolved": "4%"}, "mean coordination number": {"bar": "missed, with an error in a change of 13% (15% among films), against a bar of 10% and 69% for predicting no change", "least_change_taken_as_resolved": "17%"}}}, "atoms_in_the_cell": {"Ca": 2, "O": 66, "Si": 32}, "density_g_per_cm3": 2.288, "youngs_modulus_gpa": 72.595, "mean_coordination": 4.029, "mean_bond_length_angstrom": 1.669, "formation_energy_ev_per_atom": -3.0, "static_dielectric_constant": 4.477, "refractive_index": 1.48, "tauc_gap_ev": 7.598, "bulk_modulus_gpa": 42.774, "shear_modulus_gpa": 29.822, "electronic_dielectric_constant": 2.168, "hse06_gap_between_levels_at_gamma_ev": 6.367, "failures": [], "structure_from_the_learned_potential": {"cubic_cell_side_angstrom": 11.392, "positions_angstrom": {"Ca": [[7.733, 10.39, 7.119], [7.589, 7.134, 7.602]], "O": [[8.24, 8.398, 5.886], [4.964, 7.163, 0.652], [0.278, 8.753, 0.666], [9.368, 5.612, 1.765], [1.519, 4.011, 10.071], [0.546, 1.658, 10.277], [8.846, 6.951, 10.036], [1.803, 2.317, 8.075], [1.25, 9.3, 3.097], [6.774, 8.576, 10.787], [2.125, 5.281, 6.905], [2.595, 7.893, 1.435], [3.519, 5.575, 2.155], [3.274, 8.971, 7.88], [2.098, 10.92, 10.9], [0.963, 6.351, 9.126], [11.374, 2.164, 3.796], [6.904, 2.637, 9.51], [3.794, 10.112, 3.19], [0.268, 5.778, 0.206], [8.121, 6.647, 3.878], [9.341, 3.465, 6.236], [9.144, 9.116, 3.495], [4.052, 0.643, 9.634], [5.709, 7.904, 8.269], [2.427, 9.531, 5.411], [8.199, 1.072, 6.799], [7.413, 2.219, 4.566], [7.106, 5.159, 10.419], [4.703, 3.356, 2.777], [0.679, 1.018, 6.117], [8.798, 4.993, 8.378], [0.997, 11.225, 8.455], [5.794, 0.347, 3.14], [5.905, 9.403, 1.809], [7.021, 2.305, 2.011], [3.657, 4.779, 4.704], [0.288, 6.954, 2.525], [5.497, 3.633, 0.315], [1.187, 7.725, 6.943], [1.621, 6.414, 4.594], [4.299, 9.504, 10.15], [10.611, 11.128, 4.37], [2.838, 6.032, 11.007], [10.925, 5.539, 7.036], [7.415, 7.298, 1.497], [11.161, 4.771, 3.935], [6.901, 3.469, 6.846], [10.84, 3.334, 8.484], [5.233, 1.714, 7.539], [2.011, 3.605, 2.988], [4.361, 11.243, 0.827], [10.441, 7.226, 4.819], [11.101, 3.63, 1.602], [10.34, 10.728, 1.761], [1.817, 0.264, 3.939], [6.84, 4.889, 2.32], [3.613, 7.212, 5.945], [5.369, 10.507, 7.938], [10.896, 10.723, 10.541], [8.356, 0.24, 3.135], [8.378, 9.097, 8.759], [3.147, 0.343, 7.072], [5.161, 4.105, 8.916], [9.134, 9.138, 0.05], [9.613, 4.443, 10.867]], "Si": [[6.055, 2.955, 8.108], [6.225, 8.145, 0.842], [6.029, 3.569, 1.859], [0.823, 0.077, 10.05], [4.732, 9.072, 8.606], [8.962, 7.888, 4.557], [7.144, 1.276, 3.263], [1.1, 8.211, 1.925], [9.608, 10.632, 3.196], [3.718, 10.897, 10.766], [0.126, 6.35, 4.012], [8.64, 5.361, 9.973], [4.975, 10.658, 2.232], [0.807, 2.856, 9.229], [4.425, 0.45, 8.059], [0.388, 3.539, 3.079], [6.118, 3.892, 10.254], [1.649, 0.86, 7.379], [10.444, 4.881, 0.81], [8.0, 2.465, 6.093], [0.416, 0.806, 4.544], [3.488, 6.649, 0.958], [9.996, 4.268, 7.478], [3.456, 4.314, 3.15], [8.297, 8.508, 10.222], [10.509, 9.84, 0.427], [7.936, 6.076, 2.377], [2.811, 5.862, 5.542], [2.63, 8.396, 6.535], [1.401, 5.561, 10.461], [0.931, 6.229, 7.521], [2.363, 10.135, 3.913]]}}, "structure_relaxed_by_dft": {"cubic_cell_side_angstrom": 11.388, "positions_angstrom": {"Ca": [[7.759, 10.387, 7.115], [7.576, 7.12, 7.606]], "O": [[8.235, 8.387, 5.896], [4.965, 7.161, 0.66], [0.274, 8.75, 0.671], [9.365, 5.609, 1.761], [1.529, 4.024, 10.048], [0.568, 1.669, 10.268], [8.844, 6.941, 10.043], [1.817, 2.316, 8.06], [1.241, 9.283, 3.11], [6.775, 8.568, 10.785], [2.126, 5.295, 6.914], [2.588, 7.88, 1.443], [3.516, 5.558, 2.145], [3.272, 8.974, 7.884], [2.107, 10.926, 10.906], [0.946, 6.369, 9.123], [11.353, 2.159, 3.805], [6.909, 2.64, 9.496], [3.785, 10.104, 3.183], [0.274, 5.779, 0.205], [8.123, 6.632, 3.884], [9.335, 3.472, 6.225], [9.131, 9.104, 3.496], [4.06, 0.645, 9.618], [5.695, 7.877, 8.285], [2.428, 9.549, 5.416], [8.176, 1.086, 6.792], [7.401, 2.234, 4.555], [7.103, 5.152, 10.412], [4.704, 3.346, 2.781], [0.675, 1.001, 6.118], [8.798, 4.987, 8.375], [1.014, 11.222, 8.459], [5.783, 0.352, 3.139], [5.903, 9.404, 1.808], [7.021, 2.295, 1.996], [3.664, 4.788, 4.705], [0.278, 6.941, 2.526], [5.488, 3.628, 0.312], [1.18, 7.74, 6.937], [1.619, 6.409, 4.595], [4.301, 9.505, 10.156], [10.595, 11.114, 4.379], [2.844, 6.041, 10.993], [10.918, 5.546, 7.027], [7.418, 7.299, 1.506], [11.15, 4.763, 3.947], [6.893, 3.488, 6.832], [10.846, 3.335, 8.467], [5.25, 1.705, 7.523], [2.008, 3.596, 3.007], [4.368, 11.254, 0.826], [10.438, 7.225, 4.828], [11.105, 3.631, 1.605], [10.33, 10.722, 1.767], [1.802, 0.266, 3.923], [6.839, 4.88, 2.313], [3.606, 7.227, 5.937], [5.376, 10.489, 7.936], [10.901, 10.735, 10.551], [8.344, 0.234, 3.143], [8.365, 9.069, 8.744], [3.157, 0.341, 7.054], [5.149, 4.099, 8.907], [9.132, 9.141, 0.04], [9.617, 4.434, 10.862]], "Si": [[6.055, 2.956, 8.094], [6.226, 8.142, 0.847], [6.025, 3.56, 1.856], [0.834, 0.085, 10.054], [4.731, 9.062, 8.615], [8.956, 7.879, 4.563], [7.136, 1.277, 3.26], [1.093, 8.2, 1.931], [9.595, 10.622, 3.2], [3.725, 10.904, 10.763], [0.122, 6.343, 4.018], [8.638, 5.351, 9.971], [4.969, 10.657, 2.231], [0.821, 2.863, 9.213], [4.435, 0.444, 8.044], [0.385, 3.532, 3.088], [6.108, 3.888, 10.245], [1.659, 0.855, 7.371], [10.447, 4.88, 0.81], [7.99, 2.48, 6.08], [0.405, 0.8, 4.545], [3.489, 6.644, 0.958], [9.995, 4.271, 7.468], [3.456, 4.307, 3.154], [8.294, 8.498, 10.219], [10.506, 9.84, 0.428], [7.935, 6.069, 2.377], [2.813, 5.866, 5.544], [2.625, 8.409, 6.535], [1.405, 5.572, 10.45], [0.924, 6.243, 7.518], [2.355, 10.133, 3.909]]}}, "run_times": ["melt and quench on the learned potential PET-MAD-S 1.6 (with VASP's single points, to correct its pressure), 6 runs (99 to 100 atoms): 4,187 to 6,461 s each on 4 vCPUs (AMD EPYC).", "r²SCAN+rVV10 relaxation in VASP, 6 runs (99 to 100 atoms): 210 to 3,032 s each on 16 vCPUs (AMD EPYC, Intel Xeon).", "r²SCAN response to a field in VASP, 4 runs (99 to 100 atoms): 1,229 to 2,000 s each on 16 vCPUs (AMD EPYC).", "r²SCAN+rVV10 force constants in VASP, 4 runs (99 to 100 atoms): 457 to 824 s each on 16 vCPUs (AMD EPYC, Intel Xeon).", "r²SCAN+rVV10 elastic constants in VASP, 6 runs (99 to 100 atoms): 604 to 883 s each on 16 vCPUs (AMD EPYC, Intel Xeon).", "HSE06 levels in VASP, 4 runs (99 to 100 atoms): 126 to 223 s each on 16 vCPUs (AMD EPYC).", "r²SCAN optical spectrum in VASP, 4 runs (99 to 100 atoms): 479 to 853 s each on 16 vCPUs (AMD EPYC, Intel Xeon).", "r²SCAN response to a field in VASP (again, by damped steps, as the Born charges had missed their sum rule), 2 runs (99 to 100 atoms): 2,110 to 2,355 s each on 16 vCPUs (AMD EPYC)."]}